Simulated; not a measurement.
{"formula": "AgTaTeO6", "space_group": "P-31c", "property": "band gap under pressure", "method": {"name": "r²SCAN, from cells of slightly less and more volume with the shape and atoms relaxed, at 0 K", "program": "dft", "known_error": "In our tests of r²SCAN on nine mostly stiff crystals without moments, the gap's dE/d ln V was on average 1.0 eV from the measured one and its dE/dP 7 meV per GPa, though a soft crystal's error per GPa can be many times that."}, "notes": ["The slopes leave out spin–orbit coupling, which can change them.", "The remaining notes are on the crystal's structure and ground state.", "r²SCAN puts Cu's and Ag's filled d levels too high, so such a compound's gap is typically 0.8 to 1.5 eV too narrow, and can close."], "caution": "Some of these results are doubtful; see the notes after them.", "values": {"gap_slope_with_pressure_meV_per_GPa": null, "gap_slope_with_log_volume_eV": null, "least_direct_gap_slope_with_log_volume_eV": null, "hydrostatic_bulk_modulus_GPa": 57.7}, "structure": {"cell": {"a": 5.292, "c": 10.195}, "sites": [["Ag", "2b", 0, 0, 0], ["Ta", "2c", "1/3", "2/3", 0.25], ["Te", "2d", "2/3", "1/3", 0.25], ["O", "12i", 0.0089, 0.3876, 0.6446]], "relaxed_in": "r²SCAN", "starting_structure": "a calculated one from the Alexandria database"}, "ground_state": {"method": "r²SCAN", "program": "dft", "energy_above_hull_meV_per_atom": 36, "band_gap_eV": 1.1, "band_gap_with_spin_orbit_eV": 1.07, "magnetic_order": "none"}, "notes_on_the_results": {"notes": ["With 2% less and more volume (steps of 0.02 in ln V), and the shape and atoms relaxed, the pressure changes by +1.25 and −1.06 GPa, which is a bulk modulus of 57.7 GPa. Each 1% of volume changes a by 0.07% and c by 0.86%.", "The r²SCAN gap changes by −73 meV when squeezed and by +81 meV when stretched. Those make no single slope. The squeezed side alone gives a dE/d ln V of 3.64 eV and the stretched side 4.04, and neither counts as a result.", "The least direct gap changes by −67 meV when squeezed and by +76 meV when stretched. Those make no single slope. The squeezed side alone gives a dE/d ln V of 3.33 eV and the stretched side 3.78, and neither counts as a result."]}, "run_times": {"this_property": ["r²SCAN relaxation in a fixed cell, 5 runs (18 atoms, 196 k-points): from 7 s (1 step) to 15 s (4 steps) on 16 vCPUs (AMD EPYC), summing to 50 s.", "r²SCAN single point with band energies, 3 runs (18 atoms, 48 k-points, bands at 31 k-points): 15 to 17 s each on 4 vCPUs (AMD EPYC), summing to 47 s.", "Together these used 16 vCPU-minutes."]}}